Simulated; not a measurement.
{"formula": "V3Cu2N", "space_group": "P4_132", "property": "plasma frequency and Fermi velocity", "method": {"name": "r²SCAN", "program": "The DFT code and BoltzTraP2 26.3.1", "known_error": "In our tests on 28 metals, its plasma frequencies missed the measured ones by 13% in the median and were mostly too high, most of all in the magnets Fe and FeSn, at 1.7 and 2.6 times the measured."}, "notes": ["BoltzTraP2 interpolated the bands from 231 irreducible k-points. The sums over the Fermi surface are at 300 K, without spin–orbit coupling. The plasma frequency is Drude's, unscreened. All electrons are taken to have one mean free path λ, which isn't calculated. Correlations that make electrons heavier are left out."], "values": {"plasma_frequency_eV": 2.31, "rms_fermi_velocity_1e5_m_per_s": 1.62, "resistivity_times_mean_free_path_1e-16_ohm_m2": 16.1}, "structure": {"cell": {"a": 6.433}, "sites": [["V", "12d", 0.125, 0.2102, 0.4602], ["Cu", "8c", 0.0722, 0.0722, 0.0722], ["N", "4a", 0.375, 0.375, 0.375]], "relaxed_in": "r²SCAN", "starting_structure": "a calculated one from the Alexandria database"}, "ground_state": {"method": "r²SCAN", "program": "dft", "energy_above_hull_meV_per_atom": 39, "magnetic_order": "none"}, "notes_on_the_results": {"notes": ["On their own k-mesh, these sums have 0.86 states per eV and atom at the Fermi level."]}, "run_times": {"this_property": ["r²SCAN single point with band energies, 7 runs (24 atoms, 256 k-points): from 21 s (bands at 20 k-points) to 2.3 min (bands at 320 k-points) on 16 vCPUs, summing to 8.3 min.", "BoltzTraP2, band interpolation and Boltzmann transport, 4 runs (24 atoms): from 5 s (10 bands, 20 irreducible k-points) to 6 s (12 bands, 231 irreducible k-points) on 4 vCPUs (Intel Xeon), summing to 21 s.", "Together these used 2.2 vCPU-hours."]}}